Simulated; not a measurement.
{"step": "Ru(EtCp)2* → Ru(cyclo[C(CHCH3)CHCHCHCH])(EtCp)* + H*", "covered_by": "CH3CH(CH2)CH3*, 3 in the cell, or 1.9 a nm²", "abbreviations": {"CH3CH(CH2)CH3": "isobutyl, C4H9", "EtCp": "ethylcyclopentadienyl, C7H9"}, "face": "RuAl(100)", "about": "Part of a network of reactions for the thermal atomic layer deposition of RuAl on itself. The slab was cut from the crystal at rev-vdW-DF2's lattice (a = 2.993 Å), and is 8.8 Å thick, with its lowest 57% of atoms held and Al outermost. In rev-vdW-DF2 it had the lowest surface energy of 8 endings of 5 low-index faces that aren't polar, each in its smallest cell, at chemical potentials midway between those of the film's equilibria with its two neighbouring solids. In rev-vdW-DF2's tests of this slab with Cl, CO and an adatom, a finer k-mesh than the energies' moved an energy of adsorption by up to 0.02 eV (0.9%), a wider cell (where the site was the same) by 0.02 eV (0.9%), and more held layers by 0.02 eV (1.2%), where the percentages are of those energies' mean size.", "method": "Plane-wave PAW DFT in our DFT code. rev-vdW-DF2 made the structures and vibrations, from starts that learned potentials proposed, and r²SCAN+rVV10, optB88-vdW and RPBE are single points on those structures. optB88-vdW is close kin to rev-vdW-DF2, so their agreement shows little. RPBE has no dispersion, so it binds large fragments too weakly, to the slab and to each other. A star marks what is adsorbed. Energies are electronic, with no zero-point energy unless they say so. PET-MAD ran with D3 dispersion. The slab is Al72Ru54, with its lowest 72 atoms held, in a cell of 1.61 nm² by 30 Å, with a dipole correction. Its k-mesh is 2×2 shifted for structures and 3×3 for energies, which are extrapolated from a Gaussian smearing of 0.2 eV. Each energy had a search for lower electronic states. rev-vdW-DF2's also tested for a magnet, and the other methods have spin only where it found one. In a bond or a structure the slab's atoms are marked (s) and the layer's (l), and z is from the slab's highest atom under the layer alone. Atoms count as bonded within 1.22 times the sum of their covalent radii plus 0.1 Å, and hollows of different stacking aren't told apart. Wavenumbers are with the slab held still, so by the reduced mass the stretch of a bond to one of its atoms is too low, by up to about half where that atom is much the lighter. The layer is held still too, so the stretch of a heavy atom's bond to one of its light atoms can be several times too low. The layer's copies are spectators, and whatever the equation names is added to them. Every structure has that same count, which stay whole on the slab but are arranged anew, and its energy is taken against the layer alone, as its own search arranged it, which needn't be the lowest way. What is added can squeeze the spectators into the rest of a small cell, which can cost more than on a wide face at this coverage. Only a metal atom that is added, bare or in a complex, may bond to spectators, and not if one of its ligands is their like. Any other bond to one counts as another species, and so as another step. Whether such a layer would form, or last at a process's temperature, isn't tested here. Each reactant and product is at its lowest found, in a cell of its own with the whole layer. But Ru(EtCp)2* was sought by landing the free molecule, so a lower form may lie behind a barrier. A path may pass through such a form, and the values still count from the given one.", "the_layer_alone_in_rev-vdW-DF2": {"copies_by_their_bonds": {"C to 1 Al": 3}}, "search": "The learned potential PET-MAD began 18 scans and 40 guesses with the bonds half made, tried tops in 112 further arrangements of the spectators, and refined the lowest. DFT tried 3 of its lowest paths, and a lower one may exist. Moves between sites, of the spectators too, are taken to be faster than the step.", "known_errors": ["Against 15 barriers of small molecules on Ru, Rh, Ir and NiAl, derived from measurements (three are those of functionals that match molecular beams, one of them RPBE), the mean absolute error was 0.41 eV (46% of the mean size) in rev-vdW-DF2, 0.50 (55%) in r²SCAN+rVV10, 0.35 (39%) in optB88-vdW and 0.16 (18%) in RPBE. On average rev-vdW-DF2 put the 7 from the gas 0.56 eV (77%) too low, the 5 splittings on the surface 0.29 eV (31%) too low and the 3 recombinations 0.28 eV (22%) too high. In rev-vdW-DF2, 29 differences between them of over 0.2 eV (0.87 on average) were 58% off, and 86% had the right sign. So rev-vdW-DF2 missed our pass mark (0.2 eV and 25%, with differences under 50% off and 85% right in sign). RPBE met it. Trends between faces are barely tested. No measured case had a halogen, a precursor or a large ligand, or was on Mo or a silicide.", "In all 26 whole reactions that were checked against tabulated enthalpies (of metal halides, carbonyls and RuO₄), all four methods put the way from the gaseous precursor to the film too far uphill, by a mean 1.6 to 1.9 eV a molecule (47% to 57% of the mean size). Their spread doesn't show this error, and how it's shared among the steps is unknown.", "That check is of clean faces. Among spectators only two values were checked, water's binding among O on Ru and CO's barrier to burning among O on Rh (with 0.44 of a layer, against the measured 0.5), and the mean absolute error was 0.18 eV (20% of the mean size) in rev-vdW-DF2, 0.33 (37%) in r²SCAN+rVV10, 0.18 (21%) in optB88-vdW and 0.27 (30%) in RPBE. These are too few for a pass.", "A lower arrangement may exist. A fragment that is no step's reactant has seldom had such a start.", "Of 161 random states and tops on covered faces, a search twice as long from another seed found one lower by over 0.1 eV for 29 (18%), by 1.12 eV at most, and only a higher one for 25. It found one for 1 of the 2 that had none.", "In 14 random cases with no spin in the narrower cells, VASP's r²SCAN+rVV10 gave the saddles' heights over their two ends within 0.008 eV of this program's on average (1.0% of their mean size), and 0.04 eV at worst."], "outcome": "The top is a saddle that was converged on DFT's forces, with a negative curvature along its mode. DFT relaxations from its two sides gave the structures before and after it. Those could stop at 0.05 eV/Å, so either may be a shelf and no true minimum.", "top_above_the_reactants_eV": {"covered": {"rev-vdW-DF2": 1.23, "r²SCAN+rVV10": 1.28, "optB88-vdW": 1.34, "RPBE": 1.5, "range": "0.27 eV, 20% of their mean size (0.11 eV without RPBE)"}, "clean": {"rev-vdW-DF2": 1.18, "r²SCAN+rVV10": 1.23, "optB88-vdW": 1.27, "RPBE": 1.53}}, "top_above_the_free_molecule_eV": {"covered": {"rev-vdW-DF2": 0.09, "r²SCAN+rVV10": 0.11, "optB88-vdW": -0.07, "RPBE": 1.86, "range": "1.93 eV, 362% of their mean size (0.18 eV without RPBE)", "signs": "differ"}, "clean": {"rev-vdW-DF2": 0.44, "r²SCAN+rVV10": 0.44, "optB88-vdW": 0.39, "RPBE": 1.82}}, "rise_of_the_top_from_the_clean_face_eV": {"rev-vdW-DF2": -0.34, "r²SCAN+rVV10": -0.33, "optB88-vdW": -0.46, "RPBE": 0.03, "range": "0.49 eV, 169% of their mean size (0.13 eV without RPBE)", "signs": "too near zero to tell"}, "rates": {"about": "By transition-state theory, at kT/h over the highest in free energy of the top and the two sides, with no tunnelling, diffusion or count of equivalent paths. Where two fragments meet, a constant is per site, and is to be multiplied by both coverages. The adsorbate's atoms vibrate harmonically on a rigid slab, with imaginary modes and those under 50 cm⁻¹ raised to that, which understates the entropy of what is loosely bound. They leave out the layer's own vibrations and the entropy of its arrangements. The products apart have no energy here, so no rise to them is counted.", "°C": [200, 300, 400], "forward": {"rev-vdW-DF2_zero_point_change_to_the_top_eV": -0.18, "rev-vdW-DF2_prefactor_over_the_top_at_300_°C_per_s": "1.1e+12", "log10_rate_constant_per_s": {"rev-vdW-DF2": [0.8, 2.8, 4.2], "r²SCAN+rVV10": [0.3, 2.4, 3.9], "optB88-vdW": [-0.3, 1.9, 3.5], "RPBE": [-2.1, 0.4, 2.2], "range": [2.9, 2.4, 2.0], "range_without_RPBE": [1.1, 0.9, 0.7]}}, "from_the_gas": {"about": "Of an ideal gas that is trapped at every collision, and then either leaves or takes this step, on 15 sites a nm². It assumes a free way to where the path begins, which may be a ready hole in the layer, so the real chance may be orders of magnitude lower.", "collisions_per_site_and_s_at_10_Pa": [4800.0, 4300.0, 4000.0], "log10_chance_per_collision_if_the_way_in_is_free": {"rev-vdW-DF2": [-5.2, -5.1, -5.0], "r²SCAN+rVV10": [-5.3, -5.2, -5.1], "optB88-vdW": [-3.5, -3.7, -3.8], "RPBE": [-23.9, -20.6, -18.2], "range": [20.4, 16.9, 14.4], "range_without_RPBE": [1.8, 1.5, 1.3]}}}, "in_rev-vdW-DF2": {"apart": {"Ru(EtCp)2*": "no bond to the slab"}, "along_the_path": {"before": {"eV_against_the_top_on_the_structures_mesh": -1.19, "parting_C22–H23_Å": 1.12, "bonded": "no bond to the slab"}, "top": {"eV_against_the_top_on_the_structures_mesh": 0.0, "parting_C22–H23_Å": 1.55, "bonded": "C to 1 Al; H to 1 Al"}, "after": {"eV_against_the_top_on_the_structures_mesh": -1.23, "parting_C22–H23_Å": 2.71, "bonded": "C to 1 Al (×2); H to 1 Ru"}}, "at_the_top": {"bonds_to_the_slab_Å": {"C22–Al(s)": [2.4], "H23–Al(s)": [1.77]}, "own_bonds_Å": {"C2–C6": 1.53, "Ru1–C9": 2.2, "C6–C9": 1.5, "Ru1–C10": 2.19, "C9–C10": 1.44, "Ru1–C12": 2.19, "C10–C12": 1.44, "Ru1–C14": 2.18, "C12–C14": 1.43, "Ru1–C16": 2.18, "C9–C16": 1.44, "C14–C16": 1.44, "C18–C22": 1.52, "Ru1–C25": 2.21, "C22–C25": 1.46, "Ru1–C26": 2.18, "C25–C26": 1.44, "Ru1–C28": 2.19, "C26–C28": 1.44, "Ru1–C30": 2.16, "C28–C30": 1.44, "Ru1–C32": 2.21, "C25–C32": 1.46, "C30–C32": 1.45}, "bader_charge_e": -0.68, "bader_charges_e": {"Ru1": 0.62, "C2": 0.04, "C6": 0.08, "C9": -0.08, "C10": -0.11, "C12": -0.1, "C14": -0.1, "C16": -0.11, "C18": 0.03, "C22": -0.25, "C25": -0.09, "C26": -0.13, "C28": -0.16, "C30": -0.13, "C32": -0.3}, "work_function_eV": {"the_layer_alone": 3.75, "with_it": 3.33}, "wavenumbers_cm-1": "1288i 25 27 40 53 69 79 85 92 121 167 180 191 206 218 223 267 324 354 368 398 402 412 437 454 475 546 577 586 602 623 628 767 769 793 798 800 810 816 822 840 844 852 869 874 887 891 960 966 991 1006 1019 1020 1027 1032 1039 1043 1057 1064 1175 1192 1199 1213 1249 1266 1302 1308 1340 1344 1351 1352 1357 1366 1379 1404 1424 1425 1438 1445 1449 1458 1472 2879 2909 2918 2944 2946 2954 2973 3008 3015 3098 3103 3112 3120 3124 3124 3133 3144", "to_the_nearest_spectators_Å": ["H19–H(l) 2.14", "H33–H(l) 2.37", "H4–H(l) 2.85"], "structure_Å": "Ru1 0.00 0.00 4.28; C2 -3.51 1.16 5.10; H3 -3.17 1.12 4.05; H4 -4.33 1.89 5.16; H5 -3.92 0.17 5.35; C6 -2.36 1.55 6.03; H7 -2.74 1.62 7.07; H8 -2.00 2.56 5.77; C9 -1.19 0.61 6.02; C10 -1.23 -0.82 5.89; H11 -2.12 -1.42 5.71; C12 0.10 -1.33 6.01; H13 0.39 -2.38 5.97; C14 0.98 -0.22 6.21; H15 2.06 -0.27 6.34; C16 0.18 0.97 6.22; H17 0.55 1.99 6.35; C18 -0.69 -3.38 2.65; H19 -0.65 -4.39 2.20; H20 -0.53 -3.50 3.73; H21 -1.71 -2.99 2.49; C22 0.36 -2.48 2.02; H23 -0.36 -2.53 0.65; H24 1.37 -2.88 2.22; C25 0.28 -1.06 2.35; C26 1.37 -0.15 2.59; H27 2.42 -0.44 2.67; C28 0.87 1.20 2.67; H29 1.46 2.09 2.84; C30 -0.56 1.14 2.54; H31 -1.24 1.99 2.55; C32 -0.93 -0.24 2.29; H33 -1.95 -0.61 2.28; Al(s) 1.19 -2.59 -0.22; H(l) 0.27 -6.30 2.47; H(l) -4.32 -0.65 2.42; H(l) -6.76 2.47 3.79"}}, "notes": ["In RPBE the reactant lies above the free molecule at this structure, so barriers and rates from that state mean little there."], "doubts": ["The barrier to getting through the layer from the gas has no estimate here, and may be what limits this step."], "run_times": ["a search for a fragment's layers with the learned potential PET-MAD (269 atoms): 10,760 s on 16 vCPUs (AMD EPYC).", "anneals by molecular dynamics, and relaxations with a learned potential, and not DFT (165 atoms): 103 s on one shared H100.", "relaxations with a learned potential, and not DFT (165 atoms): 2 s on one shared H100.", "rev-vdW-DF2 relaxation of a slab in our DFT code, 4 runs (165 atoms): 365 to 1,271 s each on 16 vCPUs (AMD EPYC, Intel Xeon).", "rev-vdW-DF2 single point on a slab in our DFT code, with a search for lower electronic states, 4 runs (165 to 198 atoms): 59 to 445 s each on 16 vCPUs (AMD EPYC, Intel Xeon).", "a search for a fragment's poses with the learned potential PET-MAD (159 atoms): 1,028 s on 16 vCPUs (AMD EPYC).", "a search for a step's saddles with the learned potential PET-MAD, 2 runs (159 to 198 atoms): 1,246 to 4,601 s each on 16 vCPUs (AMD EPYC).", "a search for a fragment's poses among spectators with the learned potential PET-MAD (198 atoms): 1,104 s on 16 vCPUs (Intel Xeon).", "rev-vdW-DF2 search for a saddle and its ends in our DFT code, with the learned potential PET-MAD choosing the steps (198 atoms): 6,239 s on 16 vCPUs (Intel Xeon).", "r²SCAN+rVV10 single point on a slab in our DFT code, with a search for lower electronic states, 2 runs (165 to 198 atoms): 308 to 451 s each on 16 vCPUs (AMD EPYC, Intel Xeon).", "optB88-vdW single point on a slab in our DFT code, with a search for lower electronic states, 2 runs (165 to 198 atoms): 103 to 137 s each on 16 vCPUs (AMD EPYC).", "RPBE single point on a slab in our DFT code, with a search for lower electronic states, 2 runs (165 to 198 atoms): 90 to 91 s each on 16 vCPUs (AMD EPYC).", "rev-vdW-DF2 force constants of an adsorbate by finite differences in our DFT code, 6 runs (198 atoms): 991 to 3,883 s each on 16 vCPUs (AMD EPYC, Intel Xeon)."]}